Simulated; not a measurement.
{"formula": "Ti3PdPt2Zn2Al", "space_group": "Amm2", "property": "orbital make-up of the electronic states", "method": {"name": "r²SCAN, with Löwdin's projections of the states", "program": "our DFT code", "known_error": "In our tests on 61 crystals, our DFT code and VASP agreed within 0.05 eV on a centre and 1 point on a share nine times in ten, but another choice of orbitals often changes a share by 10 to 60% of itself, and typically moves a centre by 0.1 eV, or by 0.3 for an early metal's d and 0.7 for a metal's p."}, "notes": ["Our DFT code projects the states on free atoms' orbitals, made orthogonal by Löwdin's method, and our own script averages over energy, so counts and shares are approximate.", "A shell's centre is the mean energy of the middle 80% of its filled states, over all its element's atoms, and its marks are the means around their 10% and 90% points. Its count includes its share of the bonds, so a formally empty shell has one too.", "In our tests against measurement (in arXiv:1505.05245 and arXiv:2007.11150), r²SCAN put the d states of Zn and Cd 1.6 to 3.2 eV too high.", "Energies are from the Fermi level, and states are counted down to −12 eV, or −17 for Ti 3d, Zn 3d and Al 3p. A shell may have gaps between its marks, so its centre is a mean and needn't be a level. Weight in a distant band can pull a mark far out, and the centre too.", "Densities of states are of both spins, and are converged to about 5%, except beside narrow peaks and in dips. Those at the Fermi level are averaged over about 0.1 eV, so beside a steep edge they take in its tail.", "The rest of the states lies in shells that aren't named, such as most elements' outer s, or in no orbital, as between the atoms. Most metals' empty p shells aren't projected on, so their neighbours' counts and shares take in part of that weight.", "These states are calculated without spin–orbit coupling, which would split Pt 5d.", "The remaining notes are on the crystal's structure and ground state.", "r²SCAN can give a metal moments that are too large, or that the real one lacks, and can choose the wrong order."], "caution": "The crystal's structure or ground state is in some doubt; see the notes after the results.", "values": {"filled_shells": {"Ti 3d": {"electrons_per_atom": 3.0, "centre_eV": -1.96, "lower_mark_eV": -5.4, "upper_mark_eV": -0.3}, "Pd 4d": {"electrons_per_atom": 9.3, "centre_eV": -3.97, "lower_mark_eV": -5.6, "upper_mark_eV": -2.5}, "Pt 5d": {"electrons_per_atom": 8.9, "centre_eV": -4.26, "lower_mark_eV": -5.8, "upper_mark_eV": -2.6}, "Zn 3d": {"electrons_per_atom": 9.9, "centre_eV": -7.44, "lower_mark_eV": -7.7, "upper_mark_eV": -6.7}, "Al 3p": {"electrons_per_atom": 2.5, "centre_eV": -3.43, "lower_mark_eV": -7.0, "upper_mark_eV": -0.6}}, "states_at_the_fermi_level_per_eV_per_atom": 0.34, "mean_states_per_eV_per_atom_in_ranges_from_the_fermi_level": {"−1.5 to 0 eV": 0.62, "−0.3 to 0 eV": 0.42, "0 to 0.3 eV": 0.42, "0 to 1.5 eV": 0.8}, "shares_at_the_fermi_level_percent": {"Ti 3d": 62, "Pt 5d": 9, "Al 3p": 6, "Pd 4d": 5, "the rest": 18}, "states_at_the_fermi_level_per_eV_per_atom_of_its_element": {"Ti 3d": 0.63, "Pd 4d": 0.16, "Pt 5d": 0.13, "Zn 3d": 0.006, "Al 3p": 0.17}}, "structure": {"cell": {"a": 2.845, "b": 12.868, "c": 7.406}, "sites": [["Ti", "2a", 0, 0, 0], ["Ti", "4d", 0, 0.1908, 0.4517], ["Pd", "2a", 0, 0, 0.6308], ["Pt", "4e", 0.5, 0.1636, 0.1385], ["Zn", "4e", 0.5, 0.1475, 0.7814], ["Al", "2b", 0.5, 0, 0.3453]], "relaxed_in": "r²SCAN", "starting_structure": "a calculated one from the Open Quantum Materials Database"}, "ground_state": {"method": "r²SCAN", "program": "our DFT code", "energy_above_hull_meV_per_atom": 1, "magnetic_order": "ferrimagnetic", "kind_of_order_is_decided_in_this_method": false}, "notes_on_the_results": {"notes": ["Within 1.5 eV of the Fermi level the density of states, per eV and atom and averaged over about 0.1 eV, is highest (1.47) at +1.20 eV. Within 1.5 eV of the Fermi level it is lowest (0.34) at −0.05 eV.", "The remaining notes are on the crystal's structure and ground state.", "The magnetic order is undecided, since the lowest states are too close to rank with confidence."]}, "run_times": {"this_property": ["Our DFT code, r²SCAN single point with density of states (9 atoms, 432 k-points, 2,300-point k-mesh for the density of states, spin-polarised): 95 s on 16 vCPUs (AMD EPYC)."]}}